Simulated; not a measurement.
{"formula": "BaYPdTe3", "space_group": "Cmcm", "property": "Bader charges", "method": {"name": "r²SCAN+rVV10, with Bader's analysis of the density", "program": "our DFT code", "known_error": "In our tests on over 100 crystals, our DFT code's and VASP's mean charges of an element differed by 0.01 e in the median, and by about 0.3 e at most, in perchlorates, where our DFT code's match a calculation with all the electrons."}, "notes": ["Sites are numbered by element in the order of the structure's list, and are given only where an element's atoms differ by 0.05 e or more.", "A Bader charge is not an oxidation state: in a salt it's usually smaller, and in an alloy it also counts how the atoms share the space.", "Our own script averages the atoms' charges, and gives any maximum of the density on a bond between two like atoms of a non-metal or metalloid to those atoms.", "Electrons between the atoms, as in an electride, count as an atom's unless the density has a maximum there.", "The values leave out spin–orbit coupling."], "structure": {"cell": {"a": 4.357, "b": 15.013, "c": 11.252}, "sites": [["Ba", "4c", 0, 0.2472, 0.25], ["Y", "4a", 0, 0, 0], ["Pd", "4c", 0, 0.5292, 0.25], ["Te", "4c", 0, 0.9261, 0.25], ["Te", "8f", 0, 0.3603, 0.5561]], "relaxed_in": "r²SCAN+rVV10", "starting_structure": "a calculated one from the Alexandria database"}, "values": {"mean_charges_e": {"Ba": 1.38, "Y": 1.83, "Pd": -0.33, "Te": -0.96}, "charges_of_unlike_sites_e": {"Te1": -0.8, "Te2": -1.04}, "mean_basin_volumes_Å3": {"Ba": 27.6, "Y": 16.0, "Pd": 22.5, "Te": 39.3}}, "ground_state": {"method": "r²SCAN+rVV10", "program": "our DFT code", "energy_above_hull_meV_per_atom": 57, "magnetic_order": "none"}, "run_times": {"this_property": ["Our DFT code, r²SCAN+rVV10 single point with Bader charges (12 atoms, 288 k-points): 43 s on 16 vCPUs (Intel Xeon)."]}}